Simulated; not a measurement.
{"formula": "YScCoRu", "space_group": "F-43m", "property": "relaxed structure and formation energy", "method": {"name": "r²SCAN", "program": "dft", "known_error": "On magnetic metals in our tests, it missed measured formation enthalpies by 0.08 eV per atom and volumes by 2% on average. Its competing phases and elements may have used any of our builds. Put on one zero, their energies agreed within 0.13 meV per atom in nine of ten, but about one magnetic run in fifty ended in another state."}, "notes": ["A learned potential took the relaxation's first steps, and DFT finished it. No distortion of lower symmetry was looked for, except any that an order of spins or orbitals brings, so the crystal may be unstable against one.", "The hull is built from a list of measured and predicted phases of these elements, in the same method. Most of those were relaxed by a learned potential and then loosely by DFT, which in a few left the potential's cell as it was.", "In our tests the cohesive energies of 22 transition metals missed by 0.4 eV per atom on average, and a compound carries its elements' errors in proportion.", "The states at the Fermi level are averaged over about 0.1 eV.", "Our list of phases has no other structure of this formula, so none was compared.", "r²SCAN puts the magnetic metals Cr, Fe and Co too low in energy beside many of their compounds, so one that has been made can seem unstable, most of all where that element is among its competing phases. In our tests, the formation energies of CoSb, Co₂P, Zr₂Co, HfCo₂, FeGe, FeSi and Cr₃Si lay about 0.1 to 0.2 eV per atom above measured ones, but those of Pt's alloys with Cr or Fe (CrPt₃, FePt, FePt₃ and Fe₃Pt) lay about as far below.", "r²SCAN can give a metal moments that are too large, or that the real one lacks, and can choose the wrong order."], "values": {"formation_energy_eV_per_atom": -0.277, "energy_above_hull_meV_per_atom": 91, "cohesive_energy_eV_per_atom": 5.07, "band_gap_eV": 0.0, "states_at_fermi_level_per_eV_per_atom": 0.63, "unenhanced_sommerfeld_coefficient_mJ_per_K2_per_mol_of_atoms": 1.49, "density_g_per_cm3": 6.83, "volume_Å3_per_atom": 17.85, "magnetic_order": "antiferromagnetic", "kind_of_order_is_decided_in_this_method": true, "net_moment_μB_per_formula_unit": 0.0, "dimensions_of_bonding": 3, "is_polar": false, "nearest_neighbours_Å": {"Sc–Co": 2.85, "Y–Co": 2.85, "Y–Ru": 2.85}, "neighbours": {"Y": "4 Co at 2.85 Å, 4 Ru at 2.85 Å and 6 Sc at 3.29 Å", "Sc": "4 Co at 2.85 Å, 4 Ru at 2.85 Å and 6 Y at 3.29 Å", "Co": "4 Y at 2.85 Å, 4 Sc at 2.85 Å and 6 Ru at 3.29 Å", "Ru": "4 Y at 2.85 Å, 4 Sc at 2.85 Å and 6 Co at 3.29 Å"}, "lowest_mixture_of_other_formulas": [{"formula": "ScRu", "space_group": "Pm-3m", "share_of_atoms": 0.321, "formation_energy_eV_per_atom": -0.559, "structure_is_from": "the Materials Project"}, {"formula": "Y5Ru2", "space_group": "C2/c", "share_of_atoms": 0.312, "formation_energy_eV_per_atom": -0.323, "structure_is_from": "the Materials Project"}, {"formula": "ScCo2", "space_group": "Fd-3m", "share_of_atoms": 0.268, "formation_energy_eV_per_atom": -0.275, "structure_is_from": "the Materials Project"}, {"formula": "Y3Co8", "space_group": "Im-3m", "share_of_atoms": 0.098, "formation_energy_eV_per_atom": -0.14, "structure_is_by_analogy": true}], "energy_above_that_mixture_meV_per_atom": 91}, "structure": {"cell": {"a": 6.586}, "sites": [["Y", "4a", 0, 0, 0], ["Sc", "4b", 0.5, 0.5, 0.5], ["Co", "4c", 0.25, 0.25, 0.25], ["Ru", "4d", 0.75, 0.75, 0.75]], "relaxed_in": "r²SCAN", "before_relaxation": {"source": "a calculated one from the Alexandria database", "space_group": "F-43m", "cell": {"a": 6.556}, "sites": [["Y", "4a", 0, 0, 0], ["Sc", "4b", 0.5, 0.5, 0.5], ["Co", "4c", 0.25, 0.25, 0.25], ["Ru", "4d", 0.75, 0.75, 0.75]]}}, "notes_on_the_results": {"notes": ["The formation energy is relative to hcp Y (ferromagnetic in r²SCAN, unlike the real metal; the moments lower that metal by about 40 meV per Y atom), hcp Sc (ferromagnetic in r²SCAN, unlike the real metal; the moments lower that metal by about 40 meV per Sc atom), ferromagnetic fcc Co (lower in r²SCAN than its usual form) and hcp Ru."]}, "run_times": {"relaxation_and_ground_state": ["The learned potential PET-OMat, first guess at the structure, which DFT may not use (4 atoms): 10 s on 4 vCPUs (AMD EPYC).", "r²SCAN single point, 7 runs: from 3 s (4 atoms, 9×9×9 k-mesh, light settings) to 47 s (8 atoms, 432 k-points, spin-polarised, light settings) on 4 vCPUs, summing to 2.5 min.", "r²SCAN single point, 2 runs (spin-polarised): 13 s (8 atoms, 784 k-points) and 23 s (16 atoms, 216 k-points, light settings) on 16 vCPUs.", "r²SCAN relaxation (4 atoms, 8×8×8 k-mesh, spin-polarised, 5 steps): 8 s on 4 vCPUs (AMD EPYC).", "r²SCAN relaxation, 2 runs (spin-polarised): 6 s (8 atoms, 256 k-points, 4 steps) and 11 s (4 atoms, 14×14×14 k-mesh, 5 steps) on 16 vCPUs (AMD EPYC).", "r²SCAN single point with band energies (8 atoms, 784 k-points, bands at 154 k-points, spin-polarised): 13 s on 16 vCPUs (AMD EPYC).", "Together these used 29 vCPU-minutes."]}}